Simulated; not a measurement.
{"formula": "LaCo2Cu", "space_group": "R-3m", "property": "magnetic ground state among collinear orders", "method": {"name": "r²SCAN", "program": "dft", "known_error": "On metals of V to Ni other than oxides and halides in our tests, it told rightly whether a magnet has a net moment or is an antiferromagnet in 82 of 96, made strong magnets' net moments 14% too large on average, and gave moments to 13 of 22 that have no magnetic order. Its competing phases and elements may have used any of our builds. Put on one zero, their energies agreed within 0.13 meV per atom in nine of ten, but about one magnetic run in fifty ended in another state."}, "notes": ["The moments are spins alone, and a site's is that within a sphere whose radius is about 0.4 of its atom's shortest bond.", "r²SCAN puts the magnetic metals Cr, Fe and Co too low in energy beside many of their compounds, so one that has been made can seem unstable, most of all where that element is among its competing phases.", "Plain r²SCAN's moments in the antiferromagnetic metals that we tested were about right where the measured ones are large, but 1 to 2 μB too high where those are about 2 μB or less. Plain r²SCAN also gives moments, small or large, to many metals that have no magnetic order."], "caution": "Some of these results are doubtful; see the notes after them.", "structure": {"cell": {"a": 4.144, "c": 14.759}, "sites": [["La", "3a", 0, 0, 0], ["Co", "6c", 0, 0, 0.1808], ["Cu", "3b", 0, 0, 0.5]], "relaxed_in": "r²SCAN", "starting_structure": "a calculated one from the Alexandria database"}, "values": {"magnetic_order": "antiferromagnetic", "kind_of_order_is_decided_in_this_method": true, "net_moment_μB_per_formula_unit": 0.0, "site_moments_μB": {"Co": [1.6, -1.6], "Cu": [0.04, -0.04]}, "list_of_orders": [{"order": "the ground state's order (spins opposed in none of the Co–Co pairs at 2.43 Å and all at 5.06 Å)", "energy_meV_per_magnetic_atom": -6.1}, {"order": "parallel spins", "energy_meV_per_magnetic_atom": 0}, {"order": "spins opposed in 1/6 of the Co–Co pairs at 2.43 Å and 5/6 at 5.06 Å", "energy_meV_per_magnetic_atom": 61}, {"order": "spins opposed in 1/3 of the Co–Co pairs at 2.43 Å and 1/3 at 5.06 Å", "energy_meV_per_magnetic_atom": 113}, {"order": "spins opposed in all of the Co–Co pairs at 2.43 Å and all at 5.06 Å (1.1 μB on Co)", "energy_meV_per_magnetic_atom": 235}]}, "ground_state": {"method": "r²SCAN", "program": "dft", "energy_above_hull_meV_per_atom": 121}, "notes_on_the_results": {"notes": ["By their coarse meshes of k-points, the list's energies can be several meV off.", "Spins are parallel out to 4.80 Å, and opposed in all of the Co–Co pairs at 5.10 Å and in all at 5.34 Å. The spins form alternating (001) layers, 4.9 Å apart.", "This is the lowest state found from ten collinear starts. The list's distances and energies, per Co, are from rougher runs with fewer k-points, on the structure relaxed from parallel spins. With the two compared states relaxed and with the full k-points, this state lies 8.0 meV per Co below parallel spins. The list leaves out further states, from +118 up."]}}